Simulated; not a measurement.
{"formula": "CoPd2O6", "space_group": "P-31m", "property": "relaxed structure and formation energy", "method": {"name": "r²SCAN+U+rVV10 (U = 2.3 eV on Co)", "program": "dft", "known_error": "On oxides and halides with a U in our tests, it missed measured formation enthalpies by 0.03 eV per atom and volumes by 2% on average. Its competing phases and elements may have used one too. Put on one zero, their energies agreed within 0.13 meV per atom in nine of ten, but about one magnetic run in fifty ended in another state."}, "notes": ["A learned potential took the relaxation's first steps, and DFT finished it. No distortion of lower symmetry was looked for, except any that an order of spins or orbitals brings, so the crystal may be unstable against one.", "The hull is built from a list of measured and predicted phases of these elements, in the same method. Most of those were relaxed by a learned potential and then loosely by DFT, which in a few left the potential's cell as it was.", "The energies of the metals with a U, and of O₂, F₂ and Cl₂, each have a shift that is fitted to measured formation enthalpies.", "The formation energy is relative to Co's fitted energy, fcc Pd (ferromagnetic in r²SCAN+rVV10, unlike the real metal; the moments lower that metal by about 10 meV per Pd atom) and O₂'s fitted energy.", "Our list of phases has no other structure of this formula, so none was compared.", "Its gap is called direct or indirect in the zone of the magnetic cell, which is twice as large as the crystal's primitive cell and folds its bands.", "In our tests on oxides, the gap in r²SCAN with a U missed measured ones by 0.5 eV on average, and was about as often too wide as too narrow.", "r²SCAN+U+rVV10 can choose the wrong magnetic order, or give one to a crystal that really has none."], "caution": "Some of these results are doubtful; see the notes after them.", "values": {"formation_energy_eV_per_atom": -0.596, "energy_above_hull_meV_per_atom": 100, "band_gap_eV": 1.38, "gap_is_direct": false, "least_direct_gap_eV": 1.53, "density_g_per_cm3": 6.3, "volume_Å3_per_atom": 10.78, "magnetic_order": "antiferromagnetic", "kind_of_order_is_decided_in_this_method": true, "net_moment_μB_per_formula_unit": 0.0, "dimensions_of_bonding": 2, "is_polar": false, "nearest_neighbours_Å": {"Co–O": 1.9, "Pd–O": 1.99}, "neighbours": {"Co": "6 O at 1.90 Å [CoO₆ octahedron, angles 83 to 97°]", "Pd": "6 O at 1.99 Å [PdO₆ octahedron, angles 78 to 99°]", "O": "1 Co at 1.90 Å and 2 Pd at 1.99 Å"}, "shortest_distances_of_other_pairs_Å": {"Co–Pd": 2.97, "Pd–Pd": 2.97}, "lowest_mixture_of_other_formulas": [{"formula": "PdO2", "space_group": "Pnnm", "share_of_atoms": 0.667, "formation_energy_eV_per_atom": -0.541, "structure_is_by_analogy": true}, {"formula": "Co3O4", "space_group": "Fd-3m", "share_of_atoms": 0.259, "formation_energy_eV_per_atom": -1.294, "structure_is_from": "the Materials Project"}, {"formula": "O2", "share_of_atoms": 0.074}], "energy_above_that_mixture_meV_per_atom": 100}, "structure": {"cell": {"a": 5.148, "c": 4.226}, "sites": [["Co", "1a", 0, 0, 0], ["Pd", "2c", "1/3", "2/3", 0], ["O", "6k", 0.3193, 0, 0.2248]], "relaxed_in": "r²SCAN+U+rVV10 (U = 2.3 eV on Co)", "before_relaxation": {"source": "a calculated one from the Alexandria database", "space_group": "P-31m", "cell": {"a": 5.235, "c": 4.797}, "sites": [["Co", "1a", 0, 0, 0], ["Pd", "2c", "1/3", "2/3", 0], ["O", "6k", 0.318, 0, 0.1999]]}}, "notes_on_the_results": {"notes": ["Through its 6 O, Co shares edges with 6 Pd. Through its 6 O, Pd shares edges with 3 Co and 3 Pd.", "The strongest bonds, judged by their lengths, form layers, and the shortest contact between those is O–O at 2.85 Å.", "Occupations of the d shells' natural orbitals, out of 1 for each spin, with U = 2.3 eV on Co: Co, majority 1.00, 0.99 × 2, 0.57 × 2 and minority 0.99 × 2, 0.40 × 2, 0.18.", "The electrons with a U may settle in several states, and this is the lowest that a search found in this cell."]}, "run_times": {"relaxation_and_ground_state": ["The learned potential PET-OMat, first guess at the structure, which DFT may not use (9 atoms): 9 s on 4 vCPUs (Intel Xeon).", "r²SCAN+U+rVV10 single point, 26 runs: from 4 s (9 atoms, 96 k-points, light settings) to 30 s (9 atoms, 324 k-points, spin-polarised, light settings) on 4 vCPUs (AMD EPYC), summing to 5.0 min.", "r²SCAN+U+rVV10 single point, 8 runs (spin-polarised, light settings): from 10 s (18 atoms, 150 k-points) to 20 s (18 atoms, 144 k-points) on 16 vCPUs (AMD EPYC), summing to 2.2 min.", "r²SCAN+U+rVV10 search for the lowest filling of the orbitals, 3 runs (spin-polarised, light settings): from 11 s (18 atoms, 18 k-points) to 24 s (9 atoms, 36 k-points) on 4 vCPUs (AMD EPYC), summing to 59 s.", "r²SCAN+U+rVV10 relaxation, 2 runs (9 atoms, 96 k-points, spin-polarised): 8 s (2 steps) and 15 s (9 steps) on 4 vCPUs (AMD EPYC).", "r²SCAN+U+rVV10 relaxation, 3 runs (spin-polarised): from 9 s (9 atoms, 441 k-points, 2 steps) to 33 s (18 atoms, 324 k-points, 5 steps) on 16 vCPUs (AMD EPYC), summing to 55 s.", "r²SCAN+U+rVV10 single point with band energies, 3 runs (18 atoms, 324 k-points, spin-polarised): from 19 s (bands at 15 k-points) to 27 s (bands at 106 k-points) on 16 vCPUs (AMD EPYC), summing to 68 s.", "Together these used 94 vCPU-minutes."]}}